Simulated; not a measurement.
{"formula": "FeB", "space_group": "Pnma", "property": "relaxed structure and ground state", "method": {"name": "HSEsol", "program": "dft", "in_general": "The crystal is relaxed with density functional theory in a plane-wave PAW code, using HSEsol, a hybrid of PBEsol with a quarter of exact exchange at short range, with spin. DFT starts from a learned potential's guess (PET-MAD or PET-OMat) where that lies near the starting structure, and from the starting structure too where the guess goes far. A few collinear magnetic orders are tried wherever a moment survives, and the relaxation keeps the starting symmetry unless such an order lowers it. All this is at 0 K, for perfectly ordered crystals, without zero-point energy, spin–orbit coupling, a Hubbard U or long-range dispersion forces. Here r²SCAN relaxes each crystal first and searches its magnetic orders. HSEsol then relaxes it again on a coarser k-mesh, and its energy is corrected to the usual mesh by the change that r²SCAN shows between the two. In HSE06, where we tested it, that leaves an error of about 2 meV per atom in an insulator, and up to 20 in a metal. Where both functionals give a crystal no moments and a gap of over 0.15 eV, and r²SCAN shows that the coarser mesh displaces its structure, that is corrected in the same way.", "caveats": ["In a magnetic alloy or element, HSEsol has several states of the d orbitals, and one of lower symmetry may lie below this one. In our tests in HSE06 one did in four of eight such metals, by 0.04 to 0.21 eV per atom. Opposed spins can themselves lower the symmetry and reach such a state, so the difference between the two orders may be off by as much.", "HSEsol keeps HSE06's screening length, which HSE06's authors chose partly by its agreement with 13 solids' measured band gaps."]}, "notes": ["In a magnetic alloy or element, HSEsol has several states of the d orbitals, and one of lower symmetry may lie below this one. In our tests in HSE06 one did in four of eight such metals, by 0.04 to 0.21 eV per atom. Opposed spins can themselves lower the symmetry and reach such a state, so the difference between the two orders may be off by as much.", "HSEsol began from r²SCAN's result, and ran on a coarser k-mesh. Its energy is corrected to the usual mesh by the change that r²SCAN shows between the two, which in a metal leaves it uncertain by 5 to 20 meV per atom."], "structure": {"cell": {"a": 5.552, "b": 2.944, "c": 4.168}, "sites": [["Fe", "4c", 0.1709, 0.25, 0.1159], ["B", "4c", 0.0308, 0.25, 0.597]], "relaxed_in": "HSEsol", "starting_structure": "a measured one from the Crystallography Open Database", "before_relaxation": {"space_group": "Pnma", "cell": {"a": 5.502, "b": 2.948, "c": 4.06}, "sites": [["Fe", "4c", 0.1771, 0.25, 0.1199], ["B", "4c", 0.0363, 0.25, 0.6141]]}}, "values": {"volume_Å3_per_atom": 8.51, "density_g_per_cm3": 6.5, "formation_energy_eV_per_atom": -0.183, "band_gap_eV": 0.0, "magnetic_order": "ferromagnetic", "net_spin_moment_μB_per_formula_unit": 2.78, "largest_atomic_spin_moment_μB": 2.87}, "measured": ["Measured at 300 K: a = 5.502 Å, b = 2.948 Å and c = 4.060 Å (Bocarsly et al., Chemistry of Materials, 2019; COD 4003012). The relaxed volume is 3.5% larger. In the measured cell, the relaxed fractional coordinates put every atom within 0.08 Å of its measured place."], "notes_on_the_results": {"notes": ["Relaxed FeB: space group Pnma, 8 atoms in the primitive cell, 8.51 Å³ per atom, 6.50 g/cm³", "Neighbours: Fe has 7 B at 2.15 to 2.30 Å and 6 Fe (2 at 2.59 and 4 at 2.70 Å). B has 2 B at 1.71 Å (118° apart) and 7 Fe at 2.15 to 2.30 Å.", "Formation energy: −0.183 eV per atom, from ferromagnetic bcc Fe (space group Im-3m) and α-rhombohedral B (space group R-3m).", "Magnetism: ferromagnetic, with a net moment of 2.78 μB per formula unit (μ₀M = 1.900 T). The moments within atomic spheres, whose radii are about 0.4 of each atom's shortest bond and so grow with it, are Fe 2.87, B −0.03 μB. r²SCAN searched the magnetic orders from 21 collinear starts, and its best with opposed spins was then relaxed in HSEsol too. In HSEsol that lies 24 meV per Fe above parallel spins, give or take 40 on these k-meshes, which is too little to rank them. In r²SCAN itself, the best order with opposed spins lies 10.5 meV per Fe below parallel spins.", "r²SCAN had relaxed the crystal to 8.13 Å³ per atom.", "Band gap (HSEsol): none, so it is a metal."]}, "run_times": {"this_calculation": ["r²SCAN single point, 18 runs (8 atoms): from 4 s (144 k-points, spin-polarised) to 10 s (490 k-points, spin-polarised, light settings) on 4 vCPUs (AMD EPYC), summing to 2.2 min.", "r²SCAN single point, 18 runs (spin-polarised): from 4 s (16 atoms, 288 k-points, light settings) to 27 s (8 atoms, 1,296 k-points) on 16 vCPUs, summing to 3.2 min.", "r²SCAN relaxation, 4 runs (spin-polarised): from 5 s (8 atoms, 630 k-points, 8 steps) to 33 s (8 atoms, 1,296 k-points, 5 steps) on 16 vCPUs, summing to 67 s.", "HSEsol single point, 6 runs (spin-polarised): from 72 s (8 atoms, 288 k-points) to 9.2 min (16 atoms, 144 k-points) on 16 vCPUs, summing to 24 min.", "HSEsol relaxation, 2 runs (spin-polarised): 18 min (8 atoms, 288 k-points, 10 steps) and 39 min (16 atoms, 144 k-points, 8 steps) on 16 vCPUs.", "Together these used 23 vCPU-hours."]}}